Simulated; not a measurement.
{"formula": "Ru2O5", "space_group": "C2/m", "property": "refractive index and optical absorption", "method": {"name": "r²SCAN by independent particles, moved to HSE06's gap, without excitons, local fields, phonons or spin–orbit coupling", "program": "dft", "known_error": "We have no test on magnets, and in our tests on 54 other crystals with direct gaps over 1.2 eV, it missed the refractive index measured below the gap by 3% on average."}, "notes": ["The onsets share the error of HSE06's gap. In our one test on a magnet of a 4d or 5d metal HSE06's gap was about 2 eV wider than the measured one, and in 44 magnetic insulators of 3d metals it missed by 0.7 eV on average.", "Coordinates of k are in the reciprocal axes of the conventional cell.", "The remaining notes are on the crystal's structure and ground state.", "r²SCAN can choose the wrong magnetic order, or give one to a crystal that really has none."], "caution": "Some of these results are doubtful; see the notes after them.", "values": {"refractive_index_at_long_wavelengths": 3.38, "electronic_permittivity": 11.4, "refractive_index_at_589_nm": 4.76, "refractive_index_at_589_nm_by_polarisation": {"nearly perpendicular to the bc plane": 3.57, "along b": 4.17, "at 6° from c": 6.17}, "birefringence_at_long_wavelengths": 1.251, "birefringence_at_589_nm": 2.601, "abbe_number": null, "onset_of_direct_absorption_at_1_per_μm_eV": 2.01, "onset_above_band_gap_eV": 0.31, "onset_of_direct_absorption_at_10_per_μm_eV": 2.03, "direct_absorption_at_589_nm_per_μm": 16, "efficiency_of_an_ideal_solar_cell_0.5_μm_thick_by_direct_absorption_percent": 18.4}, "structure": {"cell": {"a": 9.386, "b": 3.858, "c": 6.118, "beta": 128.14}, "sites": [["Ru", "4i", 0.087, 0, 0.8009], ["O", "2a", 0, 0, 0], ["O", "4i", 0.141, 0, 0.5435], ["O", "4i", 0.3558, 0, 0.1358]], "relaxed_in": "r²SCAN", "starting_structure": "a calculated one from the Open Quantum Materials Database"}, "ground_state": {"method": "r²SCAN", "program": "dft", "energy_above_hull_meV_per_atom": 91, "magnetic_order": "antiferromagnetic"}, "notes_on_the_results": {"notes": ["Every transition is moved up by 1.29 eV, which makes the least direct gap 2.01 eV, as in HSE06. The band gap in HSE06 is 1.71 eV, and without phonons nothing is absorbed between the two.", "The transition across r²SCAN's least direct gap, at a point near k = (0.49, 0.38, −0.02), is weak: its Kane energy 2|p|²/m is 0.11 eV, as a mean over polarisations. No transition at that point up to 3.0 eV higher has a mean Kane energy of 1 eV. But absorption is strong just above that gap, so the transition across the least direct gap doesn't describe the edge.", "Up to 9 eV, the mean ε₂, smoothed, has 5 peaks, of which the lowest in energy and the most prominent are 24 at 2.8 eV, 7.3 at 4.6 eV, 5.7 at 5.9 eV and 7.0 at 7.5 eV.", "Light of 589 nm lies above the direct gap, so the index there is the real part of a complex one, which we haven't tested and which can change fast with the wavelength. The mean index rises by 0.5525 from 656 to 486 nm, for an Abbe number of 6.8, which doesn't count, since the crystal absorbs at or near those wavelengths.", "Sunlight (AM1.5G) offers 22.3 mA/cm² above the band gap of 1.71 eV, of which a film 500 nm thick on a mirror, with no reflection at its front, absorbs 14.3 by direct transitions. With only the radiative loss of a perfect absorber with that gap, a film's efficiency would be 18.4%. That is as uncertain as the absorption near the edge.", "The shift exceeds the gap that it corrects, so the strength of the absorption near the edge is uncertain. Where that absorption is strong, the index is uncertain too, even at long wavelengths. In a magnet one shift for all transitions is crude, and those within an ion's own shell, which colour many such crystals, are missing.", "HSE06 can hold up moments and open a false gap in a compound of a 4d or 5d metal that is really a metal, as many ruthenates and molybdates are.", "The remaining notes are on the crystal's structure and ground state.", "The crystal's relaxation began in space group P-1 with 7 atoms in the primitive cell, and ended within 0.03 Å of the higher symmetry of space group C2/m.", "The crystal lies 91 meV per atom above another structure of this formula, one from Alexandria in space group C2/c.", "Without a U, the gap in r²SCAN of a compound with moments on an open d shell can be several times too narrow.", "The ground state leaves out spin–orbit coupling, which is strong on Ru, and can change or remove the moments, and with them the order and any gap."]}, "run_times": {"this_property": ["HSE06 single point with band energies (7 atoms, 108 k-points, bands at 8 k-points, spin-polarised): 31 s on 16 vCPUs (AMD EPYC).", "r²SCAN single point with independent-particle optics, 2 runs (7 atoms, 480 k-points, spin-polarised): 2.6 min (1 k-point for the optics, 20 empty bands) and 14 min (31 empty bands) on 4 vCPUs (AMD EPYC).", "Together these used 75 vCPU-minutes."]}}